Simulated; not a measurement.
{"series": "The ions of ScBr₃₋ₙ(NH2)ₙ, in the gas", "what_changes": "the number of Br ligands that NH2 replaces, n", "about": "These values are gathered from the members' own records, and the series may have further members that aren't given here. A pair of members is compared in the methods that have both. The methods disagree on it if two put it in opposite orders, each by more than any stated margin, and it's otherwise too close to tell if one is within that margin. Signs are counted likewise. A percentage is null where the mean size is within the margin. Agreement between methods doesn't show that they're right.", "quantities": [{"quantity": "the vertical ionisation energy, in eV", "methods_and_checks": ["Single points in PySCF, in a triple-zeta basis with diffuse functions (quadruple zeta for CCSD(T)), on ωB97X-D3(BJ) structures, with a shared spin–orbit shift and, unless the value is vertical, zero-point energy. A member may never have been made. The check that follows covers only the members that are marked as within it. On 24 measured vertical ionisation energies of transition metals' compounds (d⁰ and d¹⁰ halides and oxides, metallocenes and two carbonyls), ωB97M-V is off by a mean of 0.22 eV (2.3%), which passes the limit of 5% that was set beforehand, as do its trends."], "members": [{"member": "ScBr3", "ωB97M-V": 10.73, "PBE0-D3(BJ)": 10.26, "r²SCAN-D4": 10.06, "B2GP-PLYP-D3(BJ)": 10.55, "CCSD(T)": 10.77}, {"member": "ScBr2(NH2)", "ωB97M-V": 10.24, "PBE0-D3(BJ)": 9.96, "r²SCAN-D4": 9.72, "B2GP-PLYP-D3(BJ)": 10.16, "CCSD(T)": 10.24}, {"member": "Sc(NH2)3", "ωB97M-V": 9.04, "PBE0-D3(BJ)": 8.45, "r²SCAN-D4": 8.13, "B2GP-PLYP-D3(BJ)": 8.86, "CCSD(T)": 9.1}], "agreement": {"margin": 0.05, "all methods": {"on_each_member's_sign": {"agree": 3, "disagree": 0}, "on_each_pair's_order": {"agree": 3, "disagree": 0}}, "PBE0-D3(BJ) against ωB97M-V": {"on_each_member's_sign": {"agree": 3, "disagree": 0}, "on_each_pair's_order": {"agree": 3, "disagree": 0}, "mean_difference": -0.447, "mean_absolute_difference_as_percent_of_the_mean_size": 4.5, "mean_absolute_difference_in_changes_between_members_as_percent_of_their_mean_size": 18.3}, "r²SCAN-D4 against ωB97M-V": {"on_each_member's_sign": {"agree": 3, "disagree": 0}, "on_each_pair's_order": {"agree": 3, "disagree": 0}, "mean_difference": -0.7, "mean_absolute_difference_as_percent_of_the_mean_size": 7.0, "mean_absolute_difference_in_changes_between_members_as_percent_of_their_mean_size": 23.1}, "B2GP-PLYP-D3(BJ) against ωB97M-V": {"on_each_member's_sign": {"agree": 3, "disagree": 0}, "on_each_pair's_order": {"agree": 3, "disagree": 0}, "mean_difference": -0.147, "mean_absolute_difference_as_percent_of_the_mean_size": 1.5, "mean_absolute_difference_in_changes_between_members_as_percent_of_their_mean_size": 5.9}, "CCSD(T) against ωB97M-V": {"on_each_member's_sign": {"agree": 3, "disagree": 0}, "on_each_pair's_order": {"agree": 3, "disagree": 0}, "mean_difference": 0.0333, "mean_absolute_difference_as_percent_of_the_mean_size": 0.3, "mean_absolute_difference_in_changes_between_members_as_percent_of_their_mean_size": 3.6}}}, {"quantity": "the adiabatic ionisation energy, in eV", "methods_and_checks": ["Single points in PySCF, in a triple-zeta basis with diffuse functions (quadruple zeta for CCSD(T)), on ωB97X-D3(BJ) structures, with a shared spin–orbit shift and, unless the value is vertical, zero-point energy. A member may never have been made. Each ion has the lowest form that any start reached. Other isomers weren't searched for, and may lie lower. The check that follows covers only the members that are marked as within it. On 23 measured adiabatic ionisation energies of transition metals' compounds (small oxides, carbonyls, Cp compounds and three monofluorides), ωB97M-V is off by a mean of 0.22 eV (2.9%), which passes the limit of 5% that was set beforehand, as do its trends."], "members": [{"member": "ScBr3", "ωB97M-V": 10.13, "PBE0-D3(BJ)": 9.95, "r²SCAN-D4": 9.91, "B2GP-PLYP-D3(BJ)": 10.12, "CCSD(T)": 10.25}, {"member": "ScBr2(NH2)", "ωB97M-V": 9.43, "PBE0-D3(BJ)": 9.22, "r²SCAN-D4": 9.09, "B2GP-PLYP-D3(BJ)": 9.38, "CCSD(T)": 9.46}, {"member": "Sc(NH2)3", "ωB97M-V": 8.39, "PBE0-D3(BJ)": 8.12, "r²SCAN-D4": 7.95, "B2GP-PLYP-D3(BJ)": 8.38, "CCSD(T)": 8.47}], "agreement": {"margin": 0.05, "all methods": {"on_each_member's_sign": {"agree": 3, "disagree": 0}, "on_each_pair's_order": {"agree": 3, "disagree": 0}}, "PBE0-D3(BJ) against ωB97M-V": {"on_each_member's_sign": {"agree": 3, "disagree": 0}, "on_each_pair's_order": {"agree": 3, "disagree": 0}, "mean_difference": -0.22, "mean_absolute_difference_as_percent_of_the_mean_size": 2.4, "mean_absolute_difference_in_changes_between_members_as_percent_of_their_mean_size": 5.2}, "r²SCAN-D4 against ωB97M-V": {"on_each_member's_sign": {"agree": 3, "disagree": 0}, "on_each_pair's_order": {"agree": 3, "disagree": 0}, "mean_difference": -0.333, "mean_absolute_difference_as_percent_of_the_mean_size": 3.6, "mean_absolute_difference_in_changes_between_members_as_percent_of_their_mean_size": 12.6}, "B2GP-PLYP-D3(BJ) against ωB97M-V": {"on_each_member's_sign": {"agree": 3, "disagree": 0}, "on_each_pair's_order": {"agree": 3, "disagree": 0}, "mean_difference": -0.0233, "mean_absolute_difference_as_percent_of_the_mean_size": 0.3, "mean_absolute_difference_in_changes_between_members_as_percent_of_their_mean_size": 2.3}, "CCSD(T) against ωB97M-V": {"on_each_member's_sign": {"agree": 3, "disagree": 0}, "on_each_pair's_order": {"agree": 3, "disagree": 0}, "mean_difference": 0.0767, "mean_absolute_difference_as_percent_of_the_mean_size": 0.8, "mean_absolute_difference_in_changes_between_members_as_percent_of_their_mean_size": 5.2}}}, {"quantity": "the adiabatic electron affinity, in eV", "methods_and_checks": ["Single points in PySCF, in a triple-zeta basis with diffuse functions (quadruple zeta for CCSD(T)), on ωB97X-D3(BJ) structures, with a shared spin–orbit shift and, unless the value is vertical, zero-point energy. A member may never have been made. Each ion has the lowest form that any start reached. Other isomers weren't searched for, and may lie lower. The check that follows covers only the members that are marked as within it. On 36 measured adiabatic electron affinities of transition metals' compounds (mostly oxides and carbonyls, with only two halides), ωB97M-V is off by a mean of 0.20 eV (9.8%), which passes the limit of 12% that was set beforehand, as do its trends."], "members": [{"member": "ScBr3", "ωB97M-V": 2.14, "PBE0-D3(BJ)": 2.04, "r²SCAN-D4": 1.99, "B2GP-PLYP-D3(BJ)": 1.95, "CCSD(T)": 1.96}, {"member": "ScBr2(NH2)", "ωB97M-V": 1.3, "PBE0-D3(BJ)": 1.26, "r²SCAN-D4": 1.26, "B2GP-PLYP-D3(BJ)": 1.17, "CCSD(T)": 1.2}, {"member": "Sc(NH2)3", "note": "In ωB97M-V the anion lies above the neutral and a free electron, so it's at best metastable.", "ωB97M-V": -0.04, "PBE0-D3(BJ)": 0.11, "r²SCAN-D4": 0.15, "B2GP-PLYP-D3(BJ)": 0.07, "CCSD(T)": 0.15}], "agreement": {"margin": 0.05, "all methods": {"on_each_member's_sign": {"agree": 2, "disagree": 0, "too_close_to_tell": 1}, "on_each_pair's_order": {"agree": 3, "disagree": 0}}, "PBE0-D3(BJ) against ωB97M-V": {"on_each_member's_sign": {"agree": 2, "disagree": 0, "too_close_to_tell": 1}, "on_each_pair's_order": {"agree": 3, "disagree": 0}, "mean_difference": 0.00333, "mean_absolute_difference_as_percent_of_the_mean_size": 8.3, "mean_absolute_difference_in_changes_between_members_as_percent_of_their_mean_size": 11.5}, "r²SCAN-D4 against ωB97M-V": {"on_each_member's_sign": {"agree": 2, "disagree": 0, "too_close_to_tell": 1}, "on_each_pair's_order": {"agree": 3, "disagree": 0}, "mean_difference": 0.0, "mean_absolute_difference_as_percent_of_the_mean_size": 10.9, "mean_absolute_difference_in_changes_between_members_as_percent_of_their_mean_size": 15.6}, "B2GP-PLYP-D3(BJ) against ωB97M-V": {"on_each_member's_sign": {"agree": 2, "disagree": 0, "too_close_to_tell": 1}, "on_each_pair's_order": {"agree": 3, "disagree": 0}, "mean_difference": -0.07, "mean_absolute_difference_as_percent_of_the_mean_size": 12.4, "mean_absolute_difference_in_changes_between_members_as_percent_of_their_mean_size": 13.8}, "CCSD(T) against ωB97M-V": {"on_each_member's_sign": {"agree": 2, "disagree": 0, "too_close_to_tell": 1}, "on_each_pair's_order": {"agree": 3, "disagree": 0}, "mean_difference": -0.03, "mean_absolute_difference_as_percent_of_the_mean_size": 13.5, "mean_absolute_difference_in_changes_between_members_as_percent_of_their_mean_size": 17.0}}}, {"quantity": "the peak of the total cross section for ionisation by electrons, in Å²", "methods_and_checks": ["The binary-encounter-Bethe (BEB) model, on PySCF's Hartree–Fock orbitals with its threshold moved to DFT's ionisation energy, or on G₀W₀'s levels from ωB97X-D3(BJ). Both have core potentials beyond Ne. On 1 measured peak cross section of a transition metal's compound, BEB on Hartree–Fock's levels is off by 0.30 Å² (2.0%), but that is too few to judge."], "members": [{"member": "ScBr3", "BEB on Hartree–Fock's levels": 14.7, "BEB on G₀W₀'s levels": 16.2}, {"member": "ScBr2(NH2)", "BEB on Hartree–Fock's levels": 13.8, "BEB on G₀W₀'s levels": 15.2}, {"member": "Sc(NH2)3", "BEB on Hartree–Fock's levels": 11.6, "BEB on G₀W₀'s levels": 13.1}], "agreement": {"BEB on G₀W₀'s levels against BEB on Hartree–Fock's levels": {"on_each_member's_sign": {"agree": 3, "disagree": 0}, "on_each_pair's_order": {"agree": 3, "disagree": 0}, "mean_difference": 1.47, "mean_absolute_difference_as_percent_of_the_mean_size": 11.0, "mean_absolute_difference_in_changes_between_members_as_percent_of_their_mean_size": 3.2}}}, {"quantity": "the mean static electronic polarisability, in Å³", "methods_and_checks": ["ωB97M-V without its VV10 term, in PySCF, with all electrons in x2c-TZVPPall and diffuse functions. The polarisability is the electronic part alone, from the dipole in small static fields. The check that follows covers only the members that are marked as within it. On 16 measured polarisabilities (of hydrides, halides, three metallocenes and OsO4), ωB97M-V is off by a mean of 0.31 Å³ (3.6%), which passes the limit of 6% that was set beforehand, as do its trends."], "members": [{"member": "ScBr3", "ωB97M-V": 14.9}, {"member": "ScBr2(NH2)", "ωB97M-V": 13.1}, {"member": "Sc(NH2)3", "ωB97M-V": 9.92}]}]}